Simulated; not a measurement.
{"formula": "C12H15NO4S", "space_group": "P-1", "property": "electric field gradients and quadrupole couplings", "method": {"name": "r²SCAN+rVV10", "program": "dft", "known_error": "In our tests on 74 crystals, 83 quadrupole couplings of various elements lay typically 10% from the measured ones, and within 25% four times in five, though small ones can be far off."}, "notes": ["The gradients are for atoms at rest. Vzz is the tensor's principal value of largest size. A coupling is the size of eQVzz/h, for the isotope's tabulated quadrupole moment Q (Stone, IAEA, INDC(NDS)-0833, 2021). A site's number counts its element's sites in the structure's order.", "Our tests had no ²H, and no ¹⁴N in a molecule. Where water or a CH₃, NH₃ or NH₄ group turns, a measured coupling is an average, and can be far smaller.", "The remaining notes are on the crystal's structure and ground state.", "In a crystal of molecules, the gap in r²SCAN+rVV10 was typically 35 to 45% narrower than by G₀W₀ in our tests."], "caution": "Some of these results are doubtful; see the notes after them.", "values": {"sites": {"C1": {"Vzz_1e21_V_per_m2": 2.68, "asymmetry": 0.06}, "C2": {"Vzz_1e21_V_per_m2": 0.69, "asymmetry": 0.84}, "C3": {"Vzz_1e21_V_per_m2": -2.64, "asymmetry": 0.19}, "C4": {"Vzz_1e21_V_per_m2": 5.23, "asymmetry": 0.1}, "C5": {"Vzz_1e21_V_per_m2": 3.13, "asymmetry": 0.95}, "C6": {"Vzz_1e21_V_per_m2": 0.89, "asymmetry": 0.91}, "C7": {"Vzz_1e21_V_per_m2": 3.17, "asymmetry": 0.22}, "C8": {"Vzz_1e21_V_per_m2": 2.86, "asymmetry": 0.02}, "C9": {"Vzz_1e21_V_per_m2": -2.11, "asymmetry": 0.25}, "C10": {"Vzz_1e21_V_per_m2": 3.6, "asymmetry": 0.17}, "C11": {"Vzz_1e21_V_per_m2": 2.92, "asymmetry": 0.03}, "C12": {"Vzz_1e21_V_per_m2": 2.92, "asymmetry": 0.22}, "H1": {"Vzz_1e21_V_per_m2": 2.94, "asymmetry": 0.04, "isotope": "2H", "quadrupole_coupling_size_MHz": 0.203, "highest_NQR_line_MHz": 0.154}, "H2": {"Vzz_1e21_V_per_m2": 2.76, "asymmetry": 0.02, "isotope": "2H", "quadrupole_coupling_size_MHz": 0.191, "highest_NQR_line_MHz": 0.144}, "H3": {"Vzz_1e21_V_per_m2": 2.96, "asymmetry": 0.05, "isotope": "2H", "quadrupole_coupling_size_MHz": 0.204, "highest_NQR_line_MHz": 0.156}, "H4": {"Vzz_1e21_V_per_m2": 2.85, "asymmetry": 0.04, "isotope": "2H", "quadrupole_coupling_size_MHz": 0.197, "highest_NQR_line_MHz": 0.15}, "H5": {"Vzz_1e21_V_per_m2": 2.82, "asymmetry": 0.03, "isotope": "2H", "quadrupole_coupling_size_MHz": 0.195, "highest_NQR_line_MHz": 0.148}, "H6": {"Vzz_1e21_V_per_m2": 2.67, "asymmetry": 0.09, "isotope": "2H", "quadrupole_coupling_size_MHz": 0.184, "highest_NQR_line_MHz": 0.142}, "H7": {"Vzz_1e21_V_per_m2": 2.77, "asymmetry": 0.02, "isotope": "2H", "quadrupole_coupling_size_MHz": 0.191, "highest_NQR_line_MHz": 0.145}, "H8": {"Vzz_1e21_V_per_m2": 2.87, "asymmetry": 0.05, "isotope": "2H", "quadrupole_coupling_size_MHz": 0.198, "highest_NQR_line_MHz": 0.151}, "H9": {"Vzz_1e21_V_per_m2": 2.84, "asymmetry": 0.08, "isotope": "2H", "quadrupole_coupling_size_MHz": 0.196, "highest_NQR_line_MHz": 0.151}, "H10": {"Vzz_1e21_V_per_m2": 2.63, "asymmetry": 0.09, "isotope": "2H", "quadrupole_coupling_size_MHz": 0.182, "highest_NQR_line_MHz": 0.141}, "H11": {"Vzz_1e21_V_per_m2": 2.77, "asymmetry": 0.02, "isotope": "2H", "quadrupole_coupling_size_MHz": 0.191, "highest_NQR_line_MHz": 0.144}, "H12": {"Vzz_1e21_V_per_m2": 3.07, "asymmetry": 0.18, "isotope": "2H", "quadrupole_coupling_size_MHz": 0.212, "highest_NQR_line_MHz": 0.169}, "H13": {"Vzz_1e21_V_per_m2": 2.82, "asymmetry": 0.07, "isotope": "2H", "quadrupole_coupling_size_MHz": 0.195, "highest_NQR_line_MHz": 0.149}, "H14": {"Vzz_1e21_V_per_m2": 2.77, "asymmetry": 0.05, "isotope": "2H", "quadrupole_coupling_size_MHz": 0.192, "highest_NQR_line_MHz": 0.146}, "H15": {"Vzz_1e21_V_per_m2": 2.81, "asymmetry": 0.07, "isotope": "2H", "quadrupole_coupling_size_MHz": 0.194, "highest_NQR_line_MHz": 0.149}, "O1": {"Vzz_1e21_V_per_m2": 11.5, "asymmetry": 0.19, "isotope": "17O", "quadrupole_coupling_size_MHz": 7.1, "highest_NQR_line_MHz": 2.11}, "O2": {"Vzz_1e21_V_per_m2": 15.0, "asymmetry": 0.39, "isotope": "17O", "quadrupole_coupling_size_MHz": 9.29, "highest_NQR_line_MHz": 2.71}, "O3": {"Vzz_1e21_V_per_m2": -15.1, "asymmetry": 0.04, "isotope": "17O", "quadrupole_coupling_size_MHz": 9.32, "highest_NQR_line_MHz": 2.79}, "O4": {"Vzz_1e21_V_per_m2": 12.0, "asymmetry": 0.14, "isotope": "17O", "quadrupole_coupling_size_MHz": 7.46, "highest_NQR_line_MHz": 2.23}, "N": {"Vzz_1e21_V_per_m2": -9.23, "asymmetry": 0.4, "Vzz_axis": "at 77° to the line to its nearest atom, an H", "isotope": "14N", "quadrupole_coupling_size_MHz": 4.56, "highest_NQR_line_MHz": 3.88}, "S": {"Vzz_1e21_V_per_m2": 5.44, "asymmetry": 0.19, "isotope": "33S", "quadrupole_coupling_size_MHz": 9.12, "highest_NQR_line_MHz": 4.59}}}, "structure": {"cell": {"a": 8.035, "b": 9.365, "c": 9.392, "alpha": 99.81, "beta": 102.76, "gamma": 107.18}, "sites": [["C", "2i", 0.0184, 0.17, 0.0943], ["C", "2i", 0.025, 0.416, 0.6793], ["C", "2i", 0.154, 0.3056, 0.1555], ["C", "2i", 0.1656, 0.4787, 0.8306], ["C", "2i", 0.215, 0.4153, 0.0639], ["C", "2i", 0.3045, 0.1273, 0.7975], ["C", "2i", 0.3201, 0.9878, 0.318], ["C", "2i", 0.3256, 0.8695, 0.6895], ["C", "2i", 0.4027, 0.1475, 0.3655], ["C", "2i", 0.406, 0.0307, 0.7392], ["C", "2i", 0.4167, 0.8998, 0.266], ["C", "2i", 0.4201, 0.78, 0.6377], ["H", "2i", 0.0237, 0.9103, 0.8399], ["H", "2i", 0.022, 0.3032, 0.6227], ["H", "2i", 0.0512, 0.8601, 0.0246], ["H", "2i", 0.0589, 0.4947, 0.6084], ["H", "2i", 0.1102, 0.5929, 0.3105], ["H", "2i", 0.1762, 0.5945, 0.887], ["H", "2i", 0.165, 0.089, 0.7247], ["H", "2i", 0.1834, 0.9339, 0.324], ["H", "2i", 0.1865, 0.8145, 0.6895], ["H", "2i", 0.3002, 0.4808, 0.824], ["H", "2i", 0.2983, 0.117, 0.9108], ["H", "2i", 0.3674, 0.4638, 0.3279], ["H", "2i", 0.3549, 0.7751, 0.2293], ["H", "2i", 0.3719, 0.2485, 0.8043], ["H", "2i", 0.3578, 0.6551, 0.5993], ["O", "2i", 0.1067, 0.1612, 0.424], ["O", "2i", 0.1073, 0.3754, 0.9237], ["O", "2i", 0.3507, 0.53, 0.1158], ["O", "2i", 0.3963, 0.3745, 0.5675], ["N", "2i", 0.2572, 0.3656, 0.3068], ["S", "2i", 0.283, 0.2616, 0.4292]], "relaxed_in": "r²SCAN+rVV10", "starting_structure": "a measured one from the Crystallography Open Database"}, "ground_state": {"method": "r²SCAN+rVV10", "program": "dft", "energy_above_hull_meV_per_atom": 215, "magnetic_order": "none"}, "notes_on_the_results": {"notes": ["By Löwdin's projections, N's p orbital along the axis of Vzz holds 1.71 electrons, and the two across it 1.26 each on average. These counts move charge from anions to cations, so they compare only between sites with like neighbours, and to about 0.03 electron. In our tests such counts followed large changes of a gradient, but not always those of about 10%.", "Where the asymmetry is near 1, Vzz's sign and axis say little."]}, "run_times": {"this_property": ["r²SCAN+rVV10 single point with electric field gradients (66 atoms, 72 k-points): 25 s on 16 vCPUs (Intel Xeon).", "r²SCAN+rVV10 single point (66 atoms, 72 k-points): 39 s on 16 vCPUs (AMD EPYC).", "Together these used 17 vCPU-minutes."]}}